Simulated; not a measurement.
{"formula": "C8H15N5O8", "space_group": "P-1", "property": "relaxed structure and formation energy", "method": {"name": "r²SCAN+rVV10", "program": "dft", "known_error": "On molecular and organic crystals with hydrogen in our tests, none with a Hubbard U, it put 14 formation energies 0.1 eV per atom below their measured enthalpies, and made volumes 5% too small, on average. Its competing phases and elements may have used any of our builds. Put on one zero, their energies agreed within 0.13 meV per atom in nine of ten, but about one magnetic run in fifty ended in another state."}, "notes": ["The hull is built from a list of measured and predicted phases of these elements, in the same method. Most of those were relaxed by a learned potential and then loosely by DFT, which in a few left the potential's cell as it was.", "The formation energy leaves out zero-point energy, which matters with so much hydrogen, and in our tests those of compounds rich in N–H bonds lay 0.06 to 0.19 eV per atom below their measured enthalpies.", "The cohesive energy is relative to free atoms, and not to free molecules.", "An organic compound can lie far above the hull and still keep, since its bonds change only over high barriers.", "The groups are judged by their atoms' distances, and leave out bonds to metals.", "A label such as C1 counts that element's sites, in the structure's order.", "The formation energy is relative to graphite, H₂ molecules, O₂ molecules and N₂ molecules.", "Our list of phases has no other structure of this formula, so none was compared.", "In a crystal of molecules, the gap in r²SCAN+rVV10 was typically 35 to 45% narrower than by G₀W₀ in our tests."], "values": {"formation_energy_eV_per_atom": -0.639, "energy_above_hull_meV_per_atom": 106, "cohesive_energy_eV_per_atom": 4.62, "band_gap_eV": 3.48, "gap_is_direct": false, "least_direct_gap_eV": 3.49, "density_g_per_cm3": 1.73, "volume_Å3_per_atom": 8.24, "magnetic_order": "none", "covalent_groups_of_non_metals_per_formula_unit": {"C2H3NO3": 1, "C4H10N3O2": 1, "C2H2NO3": 1}, "dimensions_of_bonding": 0, "is_polar": false, "nearest_neighbours_Å": {"H–N": 1.01, "H–O": 1.05, "C–H": 1.09, "C–O": 1.22}, "neighbours": {"C1, C2, C5 and C8": "1 O at 1.23 to 1.24 Å, 1 N at 1.32 to 1.33 Å (O–C–N 124 to 126°) and 1 C at 1.53 to 1.55 Å", "C3 and C6": "2 O at 1.22 to 1.30 Å (127° apart) and 1 C at 1.54 to 1.55 Å", "C4 and C7": "2 H at 1.09 Å (108 to 109° apart), 1 N at 1.46 to 1.49 Å and 1 C at 1.51 Å (N–C–C 113 to 116°)", "H1, H3, H12 and H15": "1 C at 1.09 Å", "H2, H5, H6, H8, H10 and H13": "1 N at 1.02 to 1.04 Å, facing 1 O at 1.81 to 2.00 Å (N–H···O 148 to 179°)", "H4 and H7": "1 N at 1.01 Å, facing 1 O at 2.03 to 2.04 Å (N–H···O 149 to 150°)", "H9": "1 O at 1.05 Å, facing 1 O at 1.46 Å (O–H···O 171°)", "H11 and H14": "1 N at 1.01 to 1.02 Å, facing 1 O at 2.35 to 2.37 Å (N–H···O 118 to 134°)", "O1, O2, O3, O4, O5, O6 and O7": "1 C at 1.22 to 1.27 Å", "O8": "1 H at 1.05 Å and 1 C at 1.30 Å", "N1": "1 H at 1.02 Å and 2 C at 1.33 and 1.46 Å (C–N–C 122°)", "N2, N3 and N5": "2 H at 1.01 to 1.02 Å (119 to 121° apart) and 1 C at 1.32 to 1.33 Å", "N4": "3 H (1 at 1.02 and 2 at 1.04 Å) and 1 C at 1.49 Å"}, "lowest_mixture_of_other_formulas": [{"formula": "NH4HCO3", "space_group": "Pccn", "share_of_atoms": 0.625, "formation_energy_eV_per_atom": -0.965, "structure_is_from": "the Materials Project"}, {"formula": "NH4CH2O2N", "space_group": "Ibam", "share_of_atoms": 0.191, "formation_energy_eV_per_atom": -0.731, "structure_is_from": "the Materials Project"}, {"formula": "C", "share_of_atoms": 0.142}, {"formula": "N2", "space_group": "P4_2/mnm", "share_of_atoms": 0.042, "formation_energy_eV_per_atom": -0.047, "structure_is_from": "the Materials Project"}], "energy_above_that_mixture_meV_per_atom": 106}, "structure": {"cell": {"a": 5.063, "b": 10.043, "c": 12.134, "alpha": 98.04, "beta": 97.2, "gamma": 100.46}, "sites": [["C", "2i", 0.0741, 0.0871, 0.2354], ["C", "2i", 0.0949, 0.7217, 0.1157], ["C", "2i", 0.0989, 0.4148, 0.2741], ["C", "2i", 0.0942, 0.8149, 0.4293], ["C", "2i", 0.2024, 0.7919, 0.2378], ["C", "2i", 0.3134, 0.1421, 0.1764], ["C", "2i", 0.3658, 0.8165, 0.4983], ["C", "2i", 0.3685, 0.4928, 0.2459], ["H", "2i", 0.0691, 0.2358, 0.5314], ["H", "2i", 0.1188, 0.3274, 0.7139], ["H", "2i", 0.0747, 0.9217, 0.4298], ["H", "2i", 0.1264, 0.018, 0.9175], ["H", "2i", 0.1802, 0.7259, 0.9577], ["H", "2i", 0.2352, 0.6364, 0.5622], ["H", "2i", 0.2464, 0.4292, 0.0756], ["H", "2i", 0.2967, 0.0401, 0.801], ["H", "2i", 0.3209, 0.731, 0.7829], ["H", "2i", 0.403, 0.6121, 0.451], ["H", "2i", 0.4067, 0.8426, 0.0626], ["H", "2i", 0.3839, 0.8836, 0.5787], ["H", "2i", 0.4273, 0.4682, 0.8817], ["H", "2i", 0.4291, 0.3105, 0.422], ["H", "2i", 0.4669, 0.146, 0.5448], ["O", "2i", 0.0687, 0.656, 0.8092], ["O", "2i", 0.073, 0.4266, 0.375], ["O", "2i", 0.0832, 0.121, 0.3373], ["O", "2i", 0.1145, 0.3684, 0.9084], ["O", "2i", 0.3132, 0.11, 0.0755], ["O", "2i", 0.4077, 0.8847, 0.2606], ["O", "2i", 0.454, 0.4391, 0.6766], ["O", "2i", 0.4933, 0.7761, 0.7517], ["N", "2i", 0.0538, 0.7462, 0.3127], ["N", "2i", 0.1307, 0.9985, 0.8336], ["N", "2i", 0.2415, 0.7664, 0.0406], ["N", "2i", 0.394, 0.6785, 0.5233], ["N", "2i", 0.3959, 0.4818, 0.1383]], "relaxed_in": "r²SCAN+rVV10", "before_relaxation": {"source": "a measured one from the Crystallography Open Database", "space_group": "P-1", "cell": {"a": 5.172, "b": 10.356, "c": 12.187, "alpha": 97.77, "beta": 97.3, "gamma": 102.39}, "sites": [["C", "2i", 0.0801, 0.0907, 0.2363], ["C", "2i", 0.0947, 0.7249, 0.1173], ["C", "2i", 0.1007, 0.4163, 0.2729], ["C", "2i", 0.1005, 0.8163, 0.43], ["C", "2i", 0.2006, 0.7955, 0.2388], ["C", "2i", 0.3162, 0.1446, 0.1767], ["C", "2i", 0.3654, 0.8154, 0.4984], ["C", "2i", 0.3681, 0.4964, 0.2454], ["H", "2i", 0.0433, 0.2257, 0.5333], ["H", "2i", 0.082, 0.313, 0.7119], ["H", "2i", 0.0902, 0.9087, 0.4301], ["H", "2i", 0.132, 0.0158, 0.9054], ["H", "2i", 0.187, 0.7337, 0.9674], ["H", "2i", 0.247, 0.6444, 0.5567], ["H", "2i", 0.262, 0.4358, 0.0854], ["H", "2i", 0.265, 0.0289, 0.804], ["H", "2i", 0.34, 0.7287, 0.7841], ["H", "2i", 0.378, 0.6228, 0.4591], ["H", "2i", 0.379, 0.8326, 0.0617], ["H", "2i", 0.3922, 0.8766, 0.5687], ["H", "2i", 0.457, 0.4696, 0.8802], ["H", "2i", 0.468, 0.3127, 0.4273], ["H", "2i", 0.4906, 0.1523, 0.542], ["O", "2i", 0.0646, 0.6562, 0.8103], ["O", "2i", 0.0742, 0.4289, 0.3728], ["O", "2i", 0.0916, 0.126, 0.3377], ["O", "2i", 0.1109, 0.3661, 0.9062], ["O", "2i", 0.3131, 0.1092, 0.077], ["O", "2i", 0.4027, 0.889, 0.2611], ["O", "2i", 0.459, 0.434, 0.6773], ["O", "2i", 0.4919, 0.7703, 0.7534], ["N", "2i", 0.0553, 0.7482, 0.3135], ["N", "2i", 0.1253, 0.9953, 0.8315], ["N", "2i", 0.2392, 0.7702, 0.0427], ["N", "2i", 0.3808, 0.6797, 0.523], ["N", "2i", 0.3935, 0.4852, 0.1382]]}}, "measured": ["Measured at 100 K: a = 5.172 Å, b = 10.356 Å, c = 12.187 Å, α = 97.77°, β = 97.30° and γ = 102.39° (Acta Crystallographica C, 2010; COD 2017584). The relaxed volume is 4.8% smaller. In the measured cell, the relaxed fractional coordinates put every atom but H within 0.08 Å of its measured place, and every H within 0.22 Å. A measured place of H is often rough, above all where it was found with X-rays, which hardly see H and put it too near the atom that it is bonded to."], "notes_on_the_results": {"notes": ["DFT reaches this structure both by itself and after a learned potential has taken the relaxation's first steps. No distortion of lower symmetry was looked for, except any that an order of spins or orbitals brings, so the crystal may be unstable against one.", "The strongest bonds, judged by their lengths, form separate C₄H₁₀O₂N₃, C₂H₃O₃N and C₂H₂O₃N groups, and the shortest contact between those is H–O at 1.46 Å. Between atoms other than H it is O–O at 2.50 Å.", "No moments survive from a start with parallel spins.", "The band gap is indirect, from the zone-boundary point k = (−0.5, 0.5, 0.5) to the zone-boundary point k = (0.5, 0, 0). The least direct gap lies at the zone-boundary point k = (0.5, 0, −0.5). Here k is in the reciprocal axes of the conventional cell."]}, "run_times": {"relaxation_and_ground_state": ["The learned potential PET-MAD, first guess at the structure, which DFT may not use (72 atoms): 80 s on 4 vCPUs (AMD EPYC).", "r²SCAN+rVV10 single point, 2 runs (72 atoms, 16 k-points, spin-polarised): 13 to 14 s each on 16 vCPUs (AMD EPYC).", "r²SCAN+rVV10 relaxation, 4 runs (72 atoms): from 19 s (12 k-points, 11 steps) to 32 s (16 k-points, 13 steps) on 16 vCPUs, summing to 96 s.", "r²SCAN+rVV10 single point with band energies, 2 runs (72 atoms, 20 k-points): 20 s (bands at 37 k-points) and 33 s (bands at 82 k-points) on 16 vCPUs.", "Together these used 52 vCPU-minutes."]}}